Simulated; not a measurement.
{"formula": "PbCO3", "space_group": "Pnma", "property": "point defect", "of": {"defect": "Yb on Pb's site"}, "method": {"name": "r²SCAN supercell at one k-point, searched from several starting structures in PBEsol, corrected for its size, and set against HSE06's band edges", "program": "VASP 6.6.1, with our DFT code for the band edges and the permittivity, and pydefect 0.10.1 for the correction", "known_error": "Levels of a 4f shell weren't checked against measurement, but in r²SCAN Eu's lay 1.1 and 2.9 eV nearer the valence band, in two crystals, than an empirical model of spectra puts them; formation energies were 0.5 eV off for Schottky and Frenkel pairs, nearly all in halides, and a like calculation of neutral oxygen vacancies was 0.8 eV off."}, "notes": ["Charges from +2 to −2 were calculated, in a supercell of 80 atoms whose images lie 10.5 Å apart. There, at one mean-value k-point, away from Γ, VASP relaxed 13 defect structures with PBEsol, and then, with r²SCAN, the best at each charge that the defect held. A relaxation stops, often at its first step in the second functional, once it is predicted to gain under 4 meV more in the first or 8 meV in the second, and that gain is counted. One that runs out of steps may have up to 50 meV left. The size correction (after Kumagai and Oba) uses a static permittivity of 20 to 34 by axis.", "The band edges are HSE06's, by our DFT code, 4.6 eV apart. Aligned by the mean electrostatic potential, HSE06's valence-band top lies 0.52 eV below r²SCAN's, and its conduction-band bottom 0.30 eV above r²SCAN's, whose gap is 3.81 eV with the supercell's settings. These values leave out spin–orbit coupling, which narrows the ground state's gap by 0.27 eV. Unless it is said below, a deep level stays put while those edges move, so its depth changes by that edge's shift.", "An electron that might trap itself beside it wasn't sought.", "The remaining notes are on the crystal's structure and ground state.", "The gap in r²SCAN is typically 20 to 30% too narrow, by our tests.", "With spin–orbit coupling a gap in r²SCAN is usually too narrow, so it needn't be nearer the real one than the gap without."], "caution": "Some of these results are doubtful; see the notes after them.", "values": {"stable_charges": null, "transition_levels": null, "formation_energy_with_fermi_level_at_valence_band_top_eV": null, "formation_energy_with_fermi_level_in_mid_gap_eV": null}, "structure": {"cell": {"a": 6.094, "b": 5.189, "c": 8.529}, "sites": [["Pb", "4c", 0.2459, 0.25, 0.0831], ["C", "4c", 0.0886, 0.25, 0.7397], ["O", "4c", 0.097, 0.25, 0.5888], ["O", "8d", 0.0906, 0.0351, 0.8155]], "relaxed_in": "r²SCAN", "starting_structure": "a calculated one from the Materials Project"}, "ground_state": {"method": "r²SCAN", "program": "our DFT code", "energy_above_hull_meV_per_atom": 0, "magnetic_order": "none"}, "notes_on_the_results": {"notes": ["The defect's levels aren't settled, since at a charge of +2, 0, −1 and −2 a run didn't finish or didn't settle.", "These further numbers aren't settled. A state at a charge of −2 isn't counted, since some of the charge is in a band. r²SCAN has only that state, and so no level. The formation energy in mid-gap is then 5.53 eV, under the conditions of growth that favour the defect most.", "The remaining notes are on the crystal's structure and ground state.", "The crystal's relaxation began in space group P2_1/c with 20 atoms in the primitive cell, and ended within 0.03 Å of the higher symmetry of space group Pnma."]}, "run_times": {"this_property": ["Our DFT code, r²SCAN single point, 2 runs (20 atoms): 13 s (36 k-points) and 24 s (144 k-points) on 4 vCPUs (AMD EPYC).", "Our DFT code, HSE06 single point with band energies (20 atoms, 24 k-points, bands at 1 k-point): 44 s on 16 vCPUs (AMD EPYC).", "Our DFT code, r²SCAN single point with band energies (20 atoms, 90 k-points, bands at 4 k-points): 19 s on 4 vCPUs (AMD EPYC).", "Our DFT code, r²SCAN DFPT Γ-point phonons, permittivity and Born charges with their ground state (20 atoms, 36 k-points, further k-points of its own for the field's response): 36 s on 16 vCPUs (AMD EPYC).", "pydefect, finite-size charge corrections, 4 runs: 2 s each on 4 vCPUs (AMD EPYC), summing to 8 s.", "Its runs, timed or not, include those on the perfect crystal, and any on an element, but not those behind its hull of competing phases."]}}